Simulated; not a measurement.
{"material": "Ca₂In on GaN(0001)", "family": "contacts to nitride semiconductors", "design": {"semiconductor": "GaN", "face": "(0001)", "contact": "Ca2In"}, "name": "Ca₂In on GaN(0001)", "semiconductor": "GaN", "semiconductor_face": "(0001)", "contact": "Ca2In", "contact_structure": "relaxed from COD 7222694", "contact_space_group": "Pnma", "spin": "none, so any magnetic order is left out", "terminating_element": null, "segregated_element": null, "method": "Periodic cells of alternating semiconductor and contact, each with two interfaces and its own orientation of the contact, which takes the strain. The learned potential PET-MAD chose each cell's endings and arrangement. Our DFT code then relaxed all but the semiconductor's middle in r²SCAN (with that build's own PAW datasets, at 510 eV). That build's own runs of the bulk crystals set its energies and levels against tables of the crystals' lattices, energies of formation and HSE06 band edges. Those tables and the comparison with measurements were made beforehand, with older builds of our DFT code. The potential searched the cell twice, on slabs with 6 and with 12 Å of the contact, and the first structure was kept unless the second was over 0.02 J/m² lower by that potential. A barrier joins r²SCAN's Fermi level to the bulk's HSE06 band edges through the electrostatic potential in that middle, with spin–orbit coupling in the valence edge. It is the named face's, and the interface energy is the mean of that face's and the opposite one's. The interface energy is against the bulk semiconductor and the strained contact, whose strain energy is the learned potential's, at the chemical potentials given, which are in the middle of any range that is left free, and against the pure element for any added atoms. That with no reservoir has each cell at the potentials that favour it least, of those that the two crystals allow. A relaxation has settled once its forces are under 0.12 eV/Å and the next step promises under 0.03 eV, or once they are under 0.35 eV/Å and two steps have gained under 0.03 eV.", "check_against_measurements": {"summary": "This method failed its comparison with measurements on such contacts. Against published electron barriers of 13 contacts on GaN and AlN, it was 1.16 eV off (root mean square), though studies of n-type and p-type layers differ by more than that among themselves. Within one study, the difference between two contacts was 1.00 eV off, which is worse than the 0.42 eV of predicting none. AlGaN₂, BN, most compounds and interface energies are unchecked. That comparison came before the search was made to favour stoichiometric faces, and a rerun of most of its cases was still worse than predicting none. The calculated gaps of GaN and AlN are 3.15 and 5.61 eV, against a measured 3.43 (Liu et al., MRS Proceedings) and 6.02 (Physical Review B 82, 075208, 2010). So these values are this method's, and aren't known to be a real contact's.", "properties": {}}, "notes": ["with one cell, the barrier is that of the arrangement found, and another search could give a different one", "on this polar face the barrier is rough, as the potential's slope in the semiconductor's middle is followed in a straight line to the face", "every interface is clean and at 0 K; the search lets the outer 3 to 4 Å of each crystal mix, which for a reactive metal can take up most or all of the contact, as that may be only 11 Å thick", "the search is short and can miss the lowest arrangement, and the barriers have no image lowering or band bending", "the k-mesh is shifted to leave out the zone's centre, so states at a band's very edge aren't sampled; a negative barrier means that the Fermi level lies in the band, and its size is rough", "VASP supplied the band edges' small steps from the k-mesh to the true extrema, and the spin–orbit shift", "in choosing the cells, any more or less N than a stoichiometric face has was priced at whichever end of the semiconductor's range of chemical potentials favours it least", "the search could add or remove outer atoms, so the element that meets the contact needn't be the one that usually ends this face"], "electron_barrier_eV": 0.95, "hole_barrier_eV": 2.2, "hse06_band_gap_eV": 3.15, "interface_energy_J_per_m2": 0.56, "interface_energy_with_no_reservoir_J_per_m2": 0.66, "values_are": "means over the cells", "cells_without_a_result": 0, "barrier_standard_error_eV": 0.27, "barrier_standard_error_is": "from the 0.27 eV by which such a contact's cells usually scatter", "chemical_potentials_against_the_elements_eV": {"Ga": -0.65, "N": -0.65, "Ca": -0.35, "In": -0.7}, "cells": [{"contact_face": "(100)", "contact_strains_percent": [2.8, -3.5], "area_angstrom2": 52.8, "formula": "Ca16Ga53In7N53", "electron_barrier_eV": 0.95, "hole_barrier_eV": 2.2, "interface_energy_J_per_m2": 0.56, "rough_electron_barrier_at_the_opposite_face_eV": 0.79, "k_mesh": [6, 4, 1], "largest_force_eV_per_angstrom": 0.106, "relaxation_settled": true, "thickest_mixed_layer_angstrom": 0.0, "contact_atoms": 23, "contact_atoms_over_3.6_angstrom_from_the_semiconductors": 14, "structure_from_the_learned_potential": {"lattice_angstrom": [[0.0, 5.523, 0.0], [-9.565, -0.0, 0.0], [2.297, 1.201, 37.332]], "species": ["In", "Ca", "Ca", "Ca", "Ca", "N", "N", "N", "N", "N", "N", "Ga", "Ga", "Ga", "Ga", "Ga", "Ga", "N", "N", "N", "N", "N", "N", "Ga", "Ga", "Ga", "Ga", "Ga", "Ga", "N", "N", "N", "N", "N", "N", "Ga", "Ga", "Ga", "Ga", "Ga", "Ga", "N", "N", "N", "N", "N", "N", "Ga", "Ga", "Ga", "Ga", "Ga", "Ga", "N", "N", "N", "N", "N", "N", "Ga", "Ga", "Ga", "Ga", "Ga", "Ga", "N", "N", "N", "N", "N", "N", "Ga", "Ga", "Ga", "Ga", "Ga", "Ga", "N", "N", "N", "N", "N", "N", "Ga", "Ga", "Ga", "Ga", "Ga", "Ga", "Ga", "N", "N", "Ga", "Ga", "N", "N", "N", "N", "Ga", "Ga", "Ga", "Ga", "Ga", "N", "Ga", "N", "N", "N", "Ga", "N", "Ga", "Ca", "Ca", "Ca", "In", "In", "Ca", "Ca", "Ca", "Ca", "In", "In", "Ca", "Ca", "Ca", "Ca", "In", "In", "Ca"], "cartesian_positions_angstrom": [[-3.277, 1.276, -15.042], [-8.018, 3.925, -12.824], [-5.161, 0.992, -12.378], [-1.191, 0.989, -12.467], [-3.134, 3.677, -12.318], [0.021, 5.54, -10.755], [-1.61, 2.718, -10.782], [-7.972, 2.838, -10.736], [-3.182, 5.493, -10.845], [-4.758, 2.726, -10.781], [-6.385, 0.017, -10.714], [-9.506, 1.885, -10.051], [-7.967, 4.66, -10.006], [-1.529, 4.574, -10.054], [-3.182, 1.775, -10.02], [-4.832, 4.566, -10.046], [-6.437, 1.893, -10.04], [-9.56, 1.85, -8.106], [-7.972, 4.618, -8.072], [-1.59, 4.597, -8.12], [-3.183, 1.823, -8.1], [-4.778, 4.594, -8.112], [-6.38, 1.854, -8.098], [-9.567, 5.534, -7.453], [-1.588, 2.758, -7.459], [-6.371, 0.01, -7.456], [-3.185, 5.505, -7.457], [-7.972, 2.774, -7.445], [-4.78, 2.755, -7.456], [-6.371, 0.004, -5.51], [-7.972, 2.763, -5.503], [-3.187, -0.004, -5.515], [-4.778, 2.76, -5.512], [-0.004, 0.004, -5.508], [-1.593, 2.762, -5.514], [-7.97, 4.607, -4.866], [0.0, 1.843, -4.863], [-4.781, 4.602, -4.864], [-6.375, 1.843, -4.864], [-1.593, 4.602, -4.864], [-3.185, 1.838, -4.867], [-7.971, 4.602, -2.917], [-0.0, 1.841, -2.917], [-4.783, 4.602, -2.917], [-6.377, 1.841, -2.917], [-1.594, 4.602, -2.917], [-3.188, 1.841, -2.917], [-6.377, -0.0, -2.277], [-7.971, 2.761, -2.277], [-3.188, -0.0, -2.277], [-4.783, 2.761, -2.277], [0.0, 0.0, -2.277], [-1.594, 2.761, -2.277], [-6.377, -0.0, -0.32], [-7.971, 2.761, -0.32], [-3.188, -0.0, -0.32], [-4.783, 2.761, -0.32], [0.0, 0.0, -0.32], [-1.594, 2.761, -0.32], [-7.971, 4.602, 0.32], [-0.0, 1.841, 0.32], [-4.783, 4.602, 0.32], [-6.377, 1.841, 0.32], [-1.594, 4.602, 0.32], [-3.188, 1.841, 0.32], [-7.971, 4.602, 2.277], [-0.0, 1.841, 2.277], [-4.783, 4.602, 2.277], [-6.377, 1.841, 2.277], [-1.594, 4.602, 2.277], [-3.188, 1.841, 2.277], [-6.377, -0.0, 2.917], [-7.971, 2.761, 2.917], [-3.188, -0.0, 2.917], [-4.783, 2.761, 2.917], [0.0, 0.0, 2.917], [-1.594, 2.761, 2.917], [-6.377, -0.004, 4.874], [-7.972, 2.756, 4.874], [-3.192, -0.002, 4.872], [-4.781, 2.767, 4.888], [-0.003, 0.001, 4.891], [-1.595, 2.76, 4.871], [-7.964, 4.595, 5.5], [-0.002, 1.852, 5.507], [-4.784, 4.614, 5.513], [-6.381, 1.834, 5.505], [-1.606, 4.596, 5.493], [-3.182, 1.837, 5.494], [-7.96, 2.761, 8.116], [-7.965, 4.585, 7.459], [-3.167, 1.837, 7.454], [-3.184, 5.526, 8.13], [-1.6, 2.762, 8.135], [-4.786, 4.625, 7.496], [-9.569, 1.859, 7.485], [-1.62, 4.582, 7.459], [-6.396, 1.829, 7.458], [-9.575, 5.508, 8.002], [-4.788, 2.759, 8.042], [-6.395, 5.52, 8.153], [-9.519, 1.728, 10.681], [-6.295, 1.813, 10.695], [-9.642, -0.03, 9.907], [-1.682, 4.764, 10.699], [-4.743, 2.608, 9.92], [-6.525, 5.54, 10.09], [-1.631, 2.73, 10.208], [-3.258, 1.564, 10.473], [-7.963, 2.766, 10.167], [-8.09, 4.647, 10.711], [-4.775, 4.541, 11.169], [-1.761, 2.609, 12.746], [-7.829, 2.666, 13.265], [-4.83, 1.979, 13.299], [-9.552, 5.447, 13.203], [-3.057, 5.2, 14.533], [-7.11, 5.381, 15.798], [-0.703, 2.44, 16.272], [-4.595, 2.478, 16.509], [-7.507, 2.544, 17.847], [-2.753, 5.228, 17.694], [-9.285, 5.255, 18.98], [-5.548, 5.246, 19.436], [-2.556, 2.464, 19.41], [-7.476, 2.495, 21.091], [-4.439, 2.457, 22.1], [-8.645, 5.254, 22.295], [-2.631, 5.223, 21.713]]}, "structure_relaxed_in_r2scan": {"lattice_angstrom": [[0.0, 5.523, 0.0], [-9.565, 0.0, 0.0], [2.401, 1.256, 37.226]], "species": ["In", "Ca", "Ca", "Ca", "Ca", "N", "N", "N", "N", "N", "N", "Ga", "Ga", "Ga", "Ga", "Ga", "Ga", "N", "N", "N", "N", "N", "N", "Ga", "Ga", "Ga", "Ga", "Ga", "Ga", "N", "N", "N", "N", "N", "N", "Ga", "Ga", "Ga", "Ga", "Ga", "Ga", "N", "N", "N", "N", "N", "N", "Ga", "Ga", "Ga", "Ga", "Ga", "Ga", "N", "N", "N", "N", "N", "N", "Ga", "Ga", "Ga", "Ga", "Ga", "Ga", "N", "N", "N", "N", "N", "N", "Ga", "Ga", "Ga", "Ga", "Ga", "Ga", "N", "N", "N", "N", "N", "N", "Ga", "Ga", "Ga", "Ga", "Ga", "Ga", "Ga", "N", "N", "Ga", "Ga", "N", "N", "N", "N", "Ga", "Ga", "Ga", "Ga", "Ga", "N", "Ga", "N", "N", "N", "Ga", "N", "Ga", "Ca", "Ca", "Ca", "In", "In", "Ca", "Ca", "Ca", "Ca", "In", "In", "Ca", "Ca", "Ca", "Ca", "In", "In", "Ca"], "cartesian_positions_angstrom": [[-3.278, 1.251, -15.127], [-8.028, 3.955, -12.813], [-5.174, 0.994, -12.397], [-1.178, 0.994, -12.488], [-3.134, 3.68, -12.359], [0.02, 5.542, -10.754], [-1.614, 2.715, -10.78], [-7.974, 2.84, -10.725], [-3.184, 5.488, -10.849], [-4.759, 2.727, -10.785], [-6.386, 0.017, -10.713], [-9.509, 1.882, -10.057], [-7.969, 4.661, -10.007], [-1.532, 4.572, -10.069], [-3.184, 1.778, -10.036], [-4.829, 4.565, -10.057], [-6.439, 1.891, -10.045], [-9.562, 1.848, -8.1], [-7.972, 4.618, -8.064], [-1.592, 4.594, -8.119], [-3.188, 1.821, -8.099], [-4.778, 4.593, -8.109], [-6.379, 1.853, -8.093], [-9.57, 5.532, -7.458], [-1.592, 2.755, -7.468], [-6.37, 0.009, -7.461], [-3.185, 5.504, -7.464], [-7.972, 2.772, -7.45], [-4.781, 2.754, -7.462], [-6.371, 0.002, -5.508], [-7.971, 2.762, -5.5], [-3.187, -0.004, -5.514], [-4.78, 2.76, -5.511], [-0.005, 0.002, -5.507], [-1.596, 2.761, -5.515], [-7.97, 4.606, -4.871], [-0.001, 1.842, -4.868], [-4.781, 4.601, -4.868], [-6.375, 1.842, -4.868], [-1.594, 4.6, -4.868], [-3.187, 1.838, -4.871], [-7.971, 4.602, -2.917], [0.0, 1.841, -2.917], [-4.783, 4.602, -2.917], [-6.377, 1.841, -2.917], [-1.594, 4.602, -2.917], [-3.188, 1.841, -2.917], [-6.377, 0.0, -2.277], [-7.971, 2.761, -2.277], [-3.188, 0.0, -2.277], [-4.783, 2.761, -2.277], [0.0, 0.0, -2.277], [-1.594, 2.761, -2.277], [-6.377, 0.0, -0.32], [-7.971, 2.761, -0.32], [-3.188, 0.0, -0.32], [-4.783, 2.761, -0.32], [0.0, 0.0, -0.32], [-1.594, 2.761, -0.32], [-7.971, 4.602, 0.32], [0.0, 1.841, 0.32], [-4.783, 4.602, 0.32], [-6.377, 1.841, 0.32], [-1.594, 4.602, 0.32], [-3.188, 1.841, 0.32], [-7.971, 4.602, 2.277], [0.0, 1.841, 2.277], [-4.783, 4.602, 2.277], [-6.377, 1.841, 2.277], [-1.594, 4.602, 2.277], [-3.188, 1.841, 2.277], [-6.377, 0.0, 2.917], [-7.971, 2.761, 2.917], [-3.188, 0.0, 2.917], [-4.783, 2.761, 2.917], [0.0, 0.0, 2.917], [-1.594, 2.761, 2.917], [-6.378, -0.002, 4.866], [-7.977, 2.758, 4.866], [-3.192, 0.0, 4.869], [-4.785, 2.765, 4.881], [-0.005, 0.002, 4.885], [-1.594, 2.761, 4.865], [-7.966, 4.595, 5.504], [-0.004, 1.852, 5.516], [-4.786, 4.614, 5.518], [-6.387, 1.836, 5.507], [-1.607, 4.594, 5.503], [-3.183, 1.84, 5.499], [-7.962, 2.761, 8.122], [-7.966, 4.585, 7.452], [-3.17, 1.842, 7.45], [-3.187, 5.531, 8.128], [-1.603, 2.756, 8.155], [-4.787, 4.629, 7.484], [-9.572, 1.857, 7.484], [-1.617, 4.581, 7.465], [-6.399, 1.831, 7.45], [-9.569, 5.508, 8.028], [-4.794, 2.762, 8.052], [-6.399, 5.523, 8.16], [-9.503, 1.732, 10.712], [-6.31, 1.811, 10.701], [-9.635, -0.035, 9.931], [-1.677, 4.74, 10.714], [-4.757, 2.632, 9.928], [-6.52, 5.533, 10.087], [-1.65, 2.715, 10.197], [-3.299, 1.562, 10.51], [-7.966, 2.766, 10.131], [-8.08, 4.637, 10.746], [-4.834, 4.519, 11.253], [-1.766, 2.553, 12.747], [-7.828, 2.606, 13.315], [-4.843, 1.818, 13.231], [-9.501, 5.383, 13.208], [-2.968, 5.192, 14.545], [-7.077, 5.377, 15.745], [-0.712, 2.463, 16.294], [-4.554, 2.466, 16.408], [-7.472, 2.566, 17.7], [-2.75, 5.25, 17.658], [-9.292, 5.265, 18.985], [-5.576, 5.251, 19.306], [-2.641, 2.492, 19.348], [-7.409, 2.51, 20.92], [-4.401, 2.511, 22.097], [-8.411, 5.266, 22.232], [-2.632, 5.259, 21.587]]}}], "notes_on_the_results": {"notes": ["in the cell part of the thin contact has sheared or left its crystal's sites, and the interface energy includes what that gained", "the search could add or remove atoms at the chemical potentials given, as if from a reservoir, and the interface energy includes what that gained; had the two crystals been their only source, with pure elements left over, the same cells would give 0.66 J/m², or less if those elements reacted in turn"]}, "run_times": ["structure search with the learned potential PET-MAD, 2 runs (133 to 175 atoms): 701 to 731 s each on 16 vCPUs (AMD EPYC).", "structure search with the learned potential PET-MAD (129 atoms): 634 s on 16 vCPUs (Intel Xeon).", "r²SCAN relaxation of a contact's cell in our DFT code (129 atoms): 157 s on 16 vCPUs (Intel Xeon).", "r²SCAN single point of a contact's cell in our DFT code (129 atoms): 151 s on 32 vCPUs (Intel Xeon).", "r²SCAN single point of the bulk semiconductor in our DFT code (4 atoms): 3 s on 16 vCPUs (AMD EPYC).", "r²SCAN single points of the bulk references in our DFT code, 3 runs (1 to 12 atoms): 4 to 29 s each on 8 vCPUs (AMD EPYC, Intel Xeon).", "r²SCAN single points of the bulk references in our DFT code, 3 runs (1 to 4 atoms): 5 to 7 s each on 16 vCPUs (AMD EPYC)."]}